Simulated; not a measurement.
{"formula": "Sr2NiRuZn6", "space_group": "R-3m", "property": "optical response and colour of a metal", "method": {"name": "r²SCAN", "program": "dft", "known_error": "In our tests on 21 metals, its reflectance near 633 nm missed the measured one by 4 percentage points in the median, but by 19 to 28 in copper, TiN and AuAl₂, and in an earlier test by 38 in VN."}, "notes": ["The spectrum is that of independent particles, without local fields or spin–orbit coupling. The free electrons' damping isn't calculated, but taken as 0.1 eV. The transitions between bands are smeared by 0.1 eV, and their lifetimes, which would smooth peaks and dips, are left out.", "A reflectance is a flat surface's at normal incidence, and the colour is that of its mirror reflection in daylight. They and ε are means over polarisations. The film is free-standing and has that mean ε, and the sunlight is AM1.5G. The sphere is far smaller than the wavelength, and a value for a range is a mean over photon energy.", "The lowest plasmon is taken as the first energy at which ε₁ rises through zero with an ε₂ under 2, or under 5 if that zero is sharp. The strongest peak of energy loss can lie far higher. Over 8 eV ε₁ often grazes zero, so the plasmon can be many eV wide, and another zero could have counted. Its energy hasn't been tested against measurement."], "values": {"unscreened_plasma_energy_of_free_electrons_eV": 3.14, "least_unscreened_plasma_energy_over_polarisations_eV": 3.09, "polarisation_of_plasmon_and_onset": "none, as they are those of the mean ε", "lowest_plasmon_eV": 12.15, "interband_onset_eV": null, "reflectance_percent": {"450 nm": 45, "550 nm": 47, "633 nm": 47, "650 nm": 47}, "permittivity_at_633_nm": {"ε1": 0.9, "ε2": 14}, "interband_ε2": {"0.5 eV": 47, "0.75 eV": 48, "1 eV": 24, "1.25 eV": 19, "1.5 eV": 16, "2 eV": 13, "3 eV": 10, "5 eV": 5.6}, "colour_CIELAB": {"L*": 74, "a*": -2, "b*": 2, "C*": 3}, "sunlight_absorbed_by_an_opaque_piece_percent": 48, "daylight_through_a_10_nm_film_percent": 34, "width_of_hyperbolic_range_eV": 0.0, "absorption_of_a_small_sphere_in_water_um2_per_um3": {"400 to 700 nm": 20, "700 to 1350 nm": 7.6}, "mean_interband_ε2_from_800_to_2500_nm": 31}, "structure": {"cell": {"a": 6.397, "c": 17.089}, "sites": [["Sr", "6c", 0, 0, 0.2097], ["Ni", "3a", 0, 0, 0], ["Ru", "3b", 0, 0, 0.5], ["Zn", "18h", 0.1442, 0.8558, 0.6088]], "relaxed_in": "r²SCAN", "starting_structure": "a calculated one from the Alexandria database"}, "ground_state": {"method": "r²SCAN", "program": "dft", "energy_above_hull_meV_per_atom": 4, "magnetic_order": "none"}, "notes_on_the_results": {"notes": ["The free electrons' plasma energy is 3.14 eV (3.2 across c and 3.1 along c). The mean ε₁ first rises through zero at 0.45 eV, but with an ε₂ of 53 that is too damped to count as a plasmon. The lowest zero that is sharp, or has little loss, is the plasmon at 12.15 eV.", "Up to 8 eV, the mean ε₂ of the transitions between bands has a local peak of 57 at 0.6 eV. It is already over 1 at 0.3 eV, the lowest energy that is looked at, so no onset is given. A clear window, in which it stays under 1 just above the plasmon, is looked for only where the plasmon lies under 5 eV.", "At 633 nm, by axis, ε is 4.5 + 13i across c and −6.2 + 15i along c. Depending on the polarisation, it reflects 42% across c and 59% along c, a contrast of 17 points.", "Between 0.5 and 5 eV, a small sphere of it in water absorbs with its most prominent peak at 3.42 eV, where its cross-section for each volume is 42 μm² per μm³ and ε is −1.8 + 5.7i for the polarisation that absorbs most. By 5 eV that cross-section has risen further, to 82. The sphere's plasmon needs ε₁ near −3.5 and a small ε₂.", "From 1.21 eV to 3.20 eV, ε₁ is negative for one polarisation and positive for another, and that is the widest of several such stretches. But to count as hyperbolic it has to be larger in size than ε₂ in both, and no such range is 0.05 eV wide. Within that stretch it comes nearest at 2.24 eV, where ε is 5.3 + 12i across c and −7.3 + 13i along c."]}, "run_times": {"this_property": ["r²SCAN single point with independent-particle optics (10 atoms, 7×7×7 k-mesh, 143 bands, k·p interpolation between the k-points): 86 s on 4 vCPUs (AMD EPYC)."]}}